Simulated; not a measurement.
{"formula": "RbSrPO4", "space_group": "Pnma", "property": "phonon spectrum", "method": {"name": "harmonic phonons by finite displacements in r²SCAN", "program": "Our DFT code for the forces and phonopy 4.13 for the interpolation, with our own scripts for the force constants and sums", "known_error": "In our tests of r²SCAN, 11 of 136 crystals with a measured structure had an imaginary mode, and in 7 crystals whose lowest mode was at 20i to 73i cm⁻¹, VASP's lay within 9 cm⁻¹ of it."}, "notes": ["The force constants are from frozen waves at 8 distinct wavevectors, on a superlattice that is at least 11 Å across.", "The LO–TO splitting is from Born charges and ε∞ found by perturbation theory in our DFT code with r²SCAN.", "The optical frequencies at Γ are without the shift of the longitudinal modes.", "The zone's boundary is listed only where a wave doubles the cell.", "The dispersion's lines are in the reciprocal axes of the conventional cell, and run from Γ up to the wave that doubles the primitive cell. A point with * is interpolated, which is least sure for the lowest branches, and can make a real mode imaginary. At ζ = 0 the longitudinal modes have their shift for that direction.", "A negative frequency is an imaginary one.", "Wavevectors q are in the reciprocal axes of the conventional cell.", "The remaining notes are on the crystal's structure and ground state.", "The gap in r²SCAN is typically 20 to 30% too narrow, by our tests."], "caution": "Some of these results are doubtful; see the notes after them.", "structure": {"cell": {"a": 7.519, "b": 5.612, "c": 9.753}, "sites": [["Rb", "4c", 0.1499, 0.25, 0.0862], ["Sr", "4c", -0.0002, 0.25, 0.6947], ["P", "4c", 0.2233, 0.25, 0.4164], ["O", "4c", 0.0187, 0.25, 0.4238], ["O", "4c", 0.2989, 0.25, 0.5647], ["O", "8d", 0.2139, 0.5232, 0.8397]], "relaxed_in": "r²SCAN", "starting_structure": "a calculated one from the Materials Cloud three-dimensional crystals database, as copied in the data set Massive Atomic Diversity"}, "values": {"has_imaginary_modes": true, "most_imaginary_frequency_cm-1": -53, "most_imaginary_at": "Γ", "highest_frequency_cm-1": 1092, "optical_frequencies_at_gamma_cm-1": [-53, 49, 65, 66, 67, 74, 94, 97, 99, 100, 106, 106, 107, 109, 110, 116, 116, 123, 124, 133, 145, 150, 157, 162, 167, 167, 170, 174, 177, 179, 179, 181, 181, 185, 186, 193, 194, 200, 208, 209, 212, 222, 233, 234, 238, 405, 407, 412, 414, 417, 421, 427, 437, 551, 553, 556, 556, 557, 560, 561, 564, 566, 571, 574, 582, 919, 922, 923, 924, 984, 991, 994, 994, 995, 995, 1010, 1025, 1044, 1044, 1064, 1066], "highest_longitudinal_frequency_at_gamma_cm-1": 1092, "frequencies_at_zone_boundary_cm-1": {"q = (0, 0, 1/2)": [-34, -34, 38, 38, 48, 48, 81, 81, 86, 86, 101, 101, 101, 101, 105, 105, 112, 112, 114, 114, 123, 123, 130, 130, 164, 164, 165, 165, 170, 170, 174, 174, 180, 180, 185, 185, 189, 189, 189, 189, 207, 207, 221, 221, 226, 226, 258, 258, 406, 406, 416, 416, 417, 417, 433, 433, 552, 552, 558, 558, 560, 560, 563, 563, 568, 568, 582, 582, 920, 920, 924, 924, 994, 994, 995, 995, 995, 995, 1033, 1033, 1054, 1054, 1072, 1072], "q = (1/2, 0, 0)": [-11, -11, 50, 50, 56, 56, 68, 68, 97, 97, 102, 102, 103, 103, 108, 108, 114, 114, 125, 125, 129, 129, 134, 134, 150, 150, 156, 156, 163, 163, 167, 167, 180, 180, 183, 183, 188, 188, 200, 200, 210, 210, 220, 220, 235, 235, 240, 240, 409, 409, 413, 413, 418, 418, 433, 433, 553, 553, 555, 555, 558, 558, 560, 560, 575, 575, 580, 580, 922, 922, 924, 924, 987, 987, 994, 994, 994, 994, 1024, 1024, 1062, 1062, 1078, 1078], "q = (1/2, 0, 1/2)": [8, 8, 55, 55, 69, 69, 78, 78, 83, 83, 103, 103, 109, 109, 110, 110, 114, 114, 127, 127, 127, 127, 133, 133, 142, 142, 154, 154, 162, 162, 164, 164, 183, 183, 187, 187, 192, 192, 193, 193, 221, 221, 224, 224, 225, 225, 236, 236, 409, 409, 412, 412, 419, 419, 433, 433, 553, 553, 557, 557, 557, 557, 560, 560, 576, 576, 578, 578, 922, 922, 923, 923, 994, 994, 994, 994, 1000, 1000, 1016, 1016, 1065, 1065, 1073, 1073], "q = (0, 1/2, 1/2)": [50, 50, 77, 77, 78, 78, 85, 85, 89, 89, 91, 91, 99, 99, 109, 109, 113, 113, 116, 116, 133, 133, 146, 146, 147, 147, 158, 158, 169, 169, 175, 175, 175, 175, 185, 185, 198, 198, 204, 204, 219, 219, 222, 222, 234, 234, 238, 238, 410, 410, 411, 411, 425, 425, 430, 430, 551, 551, 558, 558, 566, 566, 569, 569, 573, 573, 573, 573, 919, 919, 921, 921, 984, 984, 990, 990, 1017, 1017, 1036, 1036, 1041, 1041, 1076, 1076], "q = (0, 1/2, 0)": [55, 55, 64, 64, 82, 82, 86, 86, 93, 93, 96, 96, 99, 99, 107, 107, 117, 117, 117, 117, 130, 130, 140, 140, 155, 155, 162, 162, 164, 164, 174, 174, 174, 174, 185, 185, 204, 204, 205, 205, 214, 214, 223, 223, 233, 233, 234, 234, 409, 409, 414, 414, 422, 422, 432, 432, 552, 552, 558, 558, 565, 565, 569, 569, 571, 571, 573, 573, 920, 920, 920, 920, 988, 988, 991, 991, 1017, 1017, 1030, 1030, 1045, 1045, 1073, 1073], "q = (1/2, 1/2, 0)": [64, 64, 64, 64, 92, 92, 92, 92, 101, 101, 101, 101, 113, 113, 113, 113, 120, 120, 120, 120, 138, 138, 138, 138, 151, 151, 151, 151, 165, 165, 165, 165, 174, 174, 174, 174, 206, 206, 206, 206, 217, 217, 217, 217, 232, 232, 232, 232, 414, 414, 414, 414, 427, 427, 427, 427, 555, 555, 555, 555, 558, 558, 558, 558, 576, 576, 576, 576, 920, 920, 920, 920, 988, 988, 988, 988, 1030, 1030, 1030, 1030, 1057, 1057, 1057, 1057], "q = (1/2, 1/2, 1/2)": [69, 69, 69, 69, 89, 89, 89, 89, 102, 102, 102, 102, 111, 111, 111, 111, 122, 122, 122, 122, 132, 132, 132, 132, 150, 150, 150, 150, 163, 163, 163, 163, 176, 176, 176, 176, 205, 205, 205, 205, 219, 219, 219, 219, 235, 235, 235, 235, 414, 414, 414, 414, 426, 426, 426, 426, 555, 555, 555, 555, 558, 558, 558, 558, 576, 576, 576, 576, 920, 920, 920, 920, 987, 987, 987, 987, 1027, 1027, 1027, 1027, 1060, 1060, 1060, 1060]}, "dispersion_cm-1": {"(ζ, 0, 0)": {"ζ = 0": [-53, 0, 0, 0, 49, 65, 66, 67, 74, 94, 97, 99, 100, 106, 106, 107, 109, 110, 116, 117, 123, 124, 133, 145, 149, 157, 162, 167, 167, 170, 174, 179, 179, 181, 181, 185, 186, 193, 194, 200, 208, 209, 212, 222, 230, 233, 238, 261, 405, 407, 412, 414, 417, 421, 427, 437, 551, 553, 556, 557, 560, 561, 564, 566, 567, 574, 582, 584, 921, 922, 923, 924, 984, 991, 994, 994, 995, 995, 1010, 1044, 1044, 1064, 1066, 1092], "ζ = 1/4*": [-45, 26, 29, 42, 59, 65, 67, 69, 82, 85, 93, 99, 101, 105, 108, 110, 112, 116, 120, 120, 125, 133, 134, 140, 149, 156, 160, 162, 165, 165, 168, 174, 176, 181, 183, 185, 186, 192, 196, 202, 208, 211, 213, 227, 227, 234, 237, 255, 406, 408, 413, 414, 416, 423, 425, 438, 552, 553, 556, 556, 558, 560, 560, 564, 572, 574, 580, 583, 921, 922, 923, 924, 985, 990, 994, 994, 995, 995, 1013, 1038, 1053, 1064, 1067, 1089], "ζ = 1/2": [-11, -11, 50, 50, 56, 56, 68, 68, 97, 97, 102, 102, 103, 103, 108, 108, 114, 114, 125, 125, 129, 129, 134, 134, 150, 150, 156, 156, 163, 163, 167, 167, 180, 180, 183, 183, 188, 188, 200, 200, 210, 210, 220, 220, 235, 235, 240, 240, 409, 409, 413, 413, 418, 418, 433, 433, 553, 553, 555, 555, 558, 558, 560, 560, 575, 575, 580, 580, 922, 922, 924, 924, 987, 987, 994, 994, 994, 994, 1024, 1024, 1062, 1062, 1078, 1078]}, "(0, ζ, 0)": {"ζ = 0": [-53, 0, 0, 0, 65, 66, 67, 74, 94, 97, 99, 100, 104, 106, 106, 107, 109, 110, 116, 116, 123, 124, 133, 145, 149, 157, 162, 167, 167, 170, 174, 177, 179, 179, 181, 181, 185, 193, 194, 200, 208, 208, 209, 222, 233, 234, 238, 261, 405, 407, 412, 414, 417, 421, 427, 437, 551, 556, 557, 557, 560, 561, 564, 566, 568, 571, 574, 582, 919, 922, 923, 924, 984, 991, 994, 995, 995, 1010, 1025, 1044, 1044, 1064, 1066, 1076], "ζ = 1/4*": [25, 39, 48, 60, 71, 75, 76, 76, 85, 92, 96, 101, 102, 105, 108, 110, 112, 112, 117, 122, 125, 131, 135, 147, 150, 155, 159, 163, 166, 167, 174, 174, 175, 181, 186, 187, 194, 196, 197, 200, 206, 218, 218, 220, 223, 235, 238, 251, 407, 411, 413, 416, 417, 422, 426, 436, 550, 554, 557, 557, 562, 562, 568, 569, 570, 571, 572, 578, 919, 921, 921, 923, 983, 990, 995, 997, 1004, 1012, 1026, 1039, 1044, 1055, 1065, 1077], "ζ = 1/2": [55, 55, 64, 64, 82, 82, 86, 86, 93, 93, 96, 96, 99, 99, 107, 107, 117, 117, 117, 117, 130, 130, 140, 140, 155, 155, 162, 162, 164, 164, 174, 174, 174, 174, 185, 185, 204, 204, 205, 205, 214, 214, 223, 223, 233, 233, 234, 234, 409, 409, 414, 414, 422, 422, 432, 432, 552, 552, 558, 558, 565, 565, 569, 569, 571, 571, 573, 573, 920, 920, 920, 920, 988, 988, 991, 991, 1017, 1017, 1030, 1030, 1045, 1045, 1073, 1073]}, "(0, 0, ζ)": {"ζ = 0": [-53, 0, 0, 0, 49, 65, 66, 67, 74, 94, 97, 99, 100, 106, 106, 107, 109, 110, 116, 116, 123, 124, 133, 145, 157, 162, 165, 167, 170, 171, 174, 177, 179, 179, 181, 185, 186, 193, 194, 194, 200, 208, 212, 222, 233, 234, 238, 271, 405, 407, 412, 414, 417, 421, 427, 437, 551, 553, 557, 557, 560, 561, 564, 564, 571, 574, 575, 582, 919, 923, 923, 924, 984, 994, 994, 995, 995, 1010, 1025, 1041, 1044, 1064, 1066, 1073], "ζ = 1/4*": [-48, 4, 20, 40, 41, 58, 61, 75, 90, 92, 98, 99, 99, 103, 107, 108, 108, 112, 115, 116, 118, 124, 130, 142, 162, 163, 165, 166, 166, 170, 177, 179, 179, 179, 180, 183, 187, 192, 192, 195, 198, 212, 216, 216, 230, 234, 243, 268, 405, 406, 414, 414, 417, 420, 429, 436, 551, 552, 557, 558, 560, 561, 564, 564, 569, 570, 579, 583, 919, 922, 923, 924, 987, 994, 994, 995, 995, 1005, 1028, 1038, 1048, 1060, 1069, 1073], "ζ = 1/2": [-34, -34, 38, 38, 48, 48, 81, 81, 86, 86, 101, 101, 101, 101, 105, 105, 112, 112, 114, 114, 123, 123, 130, 130, 164, 164, 165, 165, 170, 170, 174, 174, 180, 180, 185, 185, 189, 189, 189, 189, 207, 207, 221, 221, 226, 226, 258, 258, 406, 406, 416, 416, 417, 417, 433, 433, 552, 552, 558, 558, 560, 560, 563, 563, 568, 568, 582, 582, 920, 920, 924, 924, 994, 994, 995, 995, 995, 995, 1033, 1033, 1054, 1054, 1072, 1072]}}, "density_of_states": {"bin_width_cm-1": 100, "percent_of_modes": [12, 33, 12, 0, 10, 14, 0, 0, 0, 10, 9], "percent_imaginary": 0.3}, "mean_frequency_cm-1": null, "zero_point_energy_meV_per_atom": null, "vibrational_entropy_J_per_K_mol_atoms": null, "isochoric_heat_capacity_J_per_K_mol_atoms": null}, "ground_state": {"method": "r²SCAN", "program": "our DFT code", "energy_above_hull_meV_per_atom": 0, "magnetic_order": "none"}, "notes_on_the_results": {"notes": ["There are imaginary modes at 3 of the 8 wavevectors that were calculated. The lowest calculated mode is 53i cm⁻¹ at Γ. It has 68% of its kinetic energy on O and 22% on Sr, and moves the atoms mostly along b. O moves furthest. So the crystal would distort at 0 K, unless zero-point motion prevents it. Heat can make such a structure stable, which harmonic phonons can't show.", "The sums over the modes don't count as values, since they need every mode to be real. With every imaginary mode, which is 0.3% of all, taken as a real one of the same size, the sums over the zone give a mean frequency of 393 cm⁻¹, a zero-point energy of 73.1 meV per atom, and at 298 K an entropy of 23.3 and a heat capacity of 18.2 J/(K·mol of atoms). The lowest gap in the spectrum runs from 271 to 405 cm⁻¹.", "The remaining notes are on the crystal's structure and ground state.", "Learned potentials relaxed some other structures of this formula and put them higher, and DFT didn't calculate them, so one may still be lower."]}, "run_times": {"this_property": ["Our DFT code, r²SCAN single point (28 atoms, 32 k-points): 21 s on 4 vCPUs (AMD EPYC).", "Our DFT code, r²SCAN single point, 109 runs: from 8 s (28 atoms, 32 k-points) to 34 s (56 atoms, 16 k-points) on 16 vCPUs, summing to 31 min.", "Our DFT code, r²SCAN DFPT permittivity and Born charges with their ground state (28 atoms, 24 k-points, further k-points of its own for the field's response): 22 s on 16 vCPUs (AMD EPYC).", "phonopy, phonon spectrum and thermal properties from given force constants (28 atoms): 7 s on 4 vCPUs (AMD EPYC).", "phonopy, phonon density of states from given force constants (28 atoms): 4 s on 4 vCPUs (AMD EPYC).", "phonopy, phonon dispersion from given force constants (28 atoms): 3 s on 4 vCPUs (AMD EPYC).", "Together these used 8.5 vCPU-hours."]}}